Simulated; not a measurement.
{"formula": "Ba3Y(BO3)3", "space_group": "R-3", "property": "band gap under pressure", "method": {"name": "r²SCAN, from cells of slightly less and more volume with the shape and atoms relaxed, at 0 K", "program": "dft", "known_error": "In our tests of r²SCAN on nine mostly stiff crystals without moments, the gap's dE/d ln V was on average 1.0 eV from the measured one and its dE/dP 7 meV per GPa, though a soft crystal's error per GPa can be many times that."}, "notes": ["The remaining notes are on the crystal's structure and ground state.", "The gap in r²SCAN is typically 20 to 30% too narrow, by our tests."], "caution": "Some of these results are doubtful; see the notes after them.", "structure": {"cell": {"a": 12.906, "c": 9.58}, "sites": [["Ba", "18f", 0.04, 0.4687, 0.3088], ["Y", "3a", 0, 0, 0], ["Y", "3b", 0, 0, 0.5], ["B", "18f", 0.0573, 0.1936, 0.2357], ["O", "18f", 0.0081, 0.2595, 0.1882], ["O", "18f", 0.0396, 0.8825, 0.1455], ["O", "18f", 0.0524, 0.1662, 0.3766]], "relaxed_in": "r²SCAN", "starting_structure": "a calculated one from the Materials Cloud three-dimensional crystals database, as copied in the data set Massive Atomic Diversity"}, "values": {"gap_slope_with_pressure_meV_per_GPa": null, "gap_slope_with_log_volume_eV": null, "least_direct_gap_slope_with_log_volume_eV": null, "hydrostatic_bulk_modulus_GPa": 75.8}, "ground_state": {"method": "r²SCAN", "program": "dft", "energy_above_hull_meV_per_atom": 6, "band_gap_eV": 5.41, "magnetic_order": "none"}, "notes_on_the_results": {"notes": ["With 2% less and more volume (steps of 0.02 in ln V), and the shape and atoms relaxed, the pressure changes by +1.60 and −1.43 GPa, which is a bulk modulus of 75.8 GPa. Each 1% of volume changes a by 0.40% and c by 0.21%.", "The r²SCAN gap changes by +60 meV when squeezed and by −137 meV when stretched. Those make no single slope. The squeezed side alone gives a dE/d ln V of −2.99 eV and the stretched side −6.84, and neither counts as a result.", "The least direct gap changes by +61 meV when squeezed and by −138 meV when stretched. Those make no single slope. The squeezed side alone gives a dE/d ln V of −3.03 eV and the stretched side −6.91, and neither counts as a result.", "The remaining notes are on the crystal's structure and ground state.", "The crystal lies 6 meV per atom above another structure of this formula, one from the Materials Project in space group P6_3cm."]}, "run_times": {"this_property": ["r²SCAN relaxation in a fixed cell, 5 runs (32 atoms, 100 k-points): from 13 s (2 steps) to 24 s (5 steps) on 16 vCPUs (AMD EPYC), summing to 91 s.", "r²SCAN single point with band energies, 3 runs (32 atoms, 3×3×3 k-mesh, bands at 28 k-points): 10 to 15 s each on 16 vCPUs (AMD EPYC), summing to 36 s.", "Together these used 34 vCPU-minutes."]}}